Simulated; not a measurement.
{"formula": "TiPtSn", "space_group": "F-43m", "property": "relaxed structure and ground state", "method": {"name": "AM05", "program": "VASP 6.6.1", "in_general": "The crystal is relaxed with density functional theory in VASP, a plane-wave PAW code, using AM05, a GGA functional, with spin. DFT starts from a learned potential's guess (PET-MAD or PET-OMat) where that lies near the starting structure, and from the starting structure too where the guess goes far. A few collinear magnetic orders are tried wherever a moment survives, and the relaxation keeps the starting symmetry unless such an order lowers it. All this is at 0 K, for perfectly ordered crystals, without zero-point energy, spin–orbit coupling, a Hubbard U or long-range dispersion forces. VASP gives the energies, forces and stresses, and our own optimiser moves the atoms and the cell, with the stress corrected for the finite cutoff."}, "structure": {"cell": {"a": 6.149}, "sites": [["Ti", "4a", 0, 0, 0], ["Pt", "4c", 0.25, 0.25, 0.25], ["Sn", "4b", 0.5, 0.5, 0.5]], "relaxed_in": "AM05", "starting_structure": "a measured one from the Crystallography Open Database", "before_relaxation": {"space_group": "F-43m", "cell": {"a": 6.16}, "sites": [["Ti", "4a", 0, 0, 0], ["Pt", "4c", 0.25, 0.25, 0.25], ["Sn", "4b", 0.5, 0.5, 0.5]]}}, "values": {"volume_Å3_per_atom": 19.37, "density_g_per_cm3": 10.33, "formation_energy_eV_per_atom": -0.829, "band_gap_eV": 0.8, "least_direct_gap_eV": 1.52, "magnetic_order": "none"}, "measured": ["Measured at an unlisted temperature: a = 6.160 Å (Palstra et al., Journal of Magnetism and Magnetic Materials 67, 331, 1987; COD 1522660). The relaxed volume is 0.5% smaller."], "notes_on_the_results": {"notes": ["Relaxed TiPtSn: space group F-43m, 3 atoms in the primitive cell, 19.37 Å³ per atom, 10.33 g/cm³", "Neighbours: Ti has 4 Pt at 2.66 Å and 6 Sn at 3.07 Å. Pt has 4 Ti at 2.66 Å and 4 Sn at 2.66 Å. Sn has 4 Pt at 2.66 Å and 6 Ti at 3.07 Å.", "Formation energy: −0.829 eV per atom, from ω-Ti (space group P6/mmm; AM05 puts this form 16 meV per atom lower than hcp Ti), fcc Pt (space group Fm-3m) and grey Sn (space group Fd-3m).", "Magnetism: no moments survive from a start with parallel spins.", "Band gap (AM05): 0.80 eV, indirect, from Γ to X. The least direct gap is 1.52 eV, at a point near k = (0.29, 0.29, 0). Here k is in the reciprocal axes of the conventional cell."]}, "run_times": {"this_calculation": ["VASP, AM05 single point, 3 runs (3 atoms): from 17 s (5×5×5 k-mesh, spin-polarised, light settings) to 25 s (7×7×7 k-mesh) on 16 vCPUs (AMD EPYC), summing to 63 s.", "The learned potential PET-OMat, finite-difference Hessian to precondition DFT's relaxation (3 atoms): 12 s on 4 vCPUs (AMD EPYC).", "VASP, AM05 relaxation (3 atoms, 6×6×6 k-mesh, 2 steps): 30 s on 16 vCPUs (AMD EPYC).", "VASP, AM05 single point with band energies (3 atoms, 7×7×7 k-mesh, bands at 96 k-points): 37 s on 16 vCPUs (AMD EPYC).", "Together these used 35 vCPU-minutes."]}}